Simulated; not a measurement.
{"material": "amorphous Nb₀.₆Al₀.₄O₂.₁ on GaN", "family": "amorphous insulators on GaN and silicon carbide", "design": {"channel": "GaN", "host": "Nb", "guest": "Al", "share": 0.4, "nitrogen": 0}, "what": "one cell of amorphous Nb₀.₆Al₀.₄O₂.₁", "formula": "Al14Nb20O71", "method": "Quenched from the melt with the learned potential PET-MAD, which also gave the vibrations, and relaxed with its cell in r²SCAN (our DFT code). The gap with vibrations is from one snapshot, so its difference from the gap at rest is noisy. A gap is at Γ. It passes over one filled level for every 20 anions, and up to as many empty ones that are spread over fewer than ten atoms. The number of empty levels that are passed over is 2 in r²SCAN, 2 in HSE06, and in dielectric-dependent PBE0 2 at rest and 4 in the snapshot. So those four gaps may not all end on the same level. With 2 empty levels passed over in each, and the same filled ones, the gaps would be 3.51, 4.57, 5.67 and 5.22 eV. Our DFT code is version 0.2.0, and VASP is version 6.6.1, in our patched build r10. PET-MAD gives forces in two ways, as the gradient of its energy and by a quicker direct prediction, which needn't agree with it. This cell was quenched with the gradient, and the glasses in the method's own check against measurements with the direct forces. The optical permittivity is from r²SCAN in VASP.", "check_against_measurements": {"summary": "Barriers for holes were compared with 18 photoemission values from three groups, mostly of simple oxides on GaN. A change of insulator within one group's values was 0.63 eV off, against 1.03 eV for predicting no change, but among the metal oxides alone it was hardly better than predicting no change. Barriers for electrons failed the same check (1.6 eV off, no better than no change), and oxynitrides, the interface's own dipole and the other properties are unchecked.", "properties": {"barrier for holes": {"bar": "missed, with an error in a change of 0.63 eV, where 0.5 was allowed and predicting no change gives 1.03", "least_change_taken_as_resolved": "0.65 eV"}}, "failed": {"barrier for electrons": "an error in a change of 1.63 eV, against a bar of 0.50 and 1.60 for predicting no change"}}, "known_limit": "Against 12 measured cases on GaN and SiC, ten of this method's conduction edges were within about 0.8 eV, as often high as low. MgO's was about 3 eV too low, and that of an oxide of Al and Ti 1.5 eV too high. So a change in the barrier for electrons between insulators was no better than predicting none.", "caveats": ["By our own rule, a cell is partly crystallised if its cations' strongest Bragg peak is over half a perfect crystal's. Glassy ones have 0.15 to 0.4 of it, and some lie between.", "The hybrid's gaps of these glasses can miss those of real films by about 2 eV either way. Silica's is 9.9 eV against a measured 8.9 (Afanas'ev and Stesmans, 2000), and MgO's barriers on GaN are 2.3 eV for holes and 0.1 for electrons, against a measured 1.2 and 2.8 (Supardan and colleagues, 2019)."], "quench_ps": 13.8, "partly_crystallised": false, "density_g_cm3": 3.552, "optical_permittivity_zz": 3.502, "gap_ev": {"r2scan": 3.505, "hse06": 4.569, "dielectric_dependent_pbe0": 5.667, "dielectric_dependent_pbe0_with_vibrations": 5.462}, "cations": {"Al": {"anions_around": 4.429, "median_bond_angstrom": 1.793}, "Nb": {"anions_around": 5.3, "median_bond_angstrom": 1.921}}, "largest_force_left_ev_angstrom": 0.038, "structure_from_learned_potential": {"lattice_angstrom": [[11.752, 0.0, 0.0], [0.0, 11.752, 0.0], [0.0, 0.0, 11.752]], "sites_fractional": [["O", 0.9553, 0.2514, 0.975], ["Al", 0.9949, 0.0555, 0.737], ["Nb", 0.2164, 0.0349, 0.9107], ["O", 0.7675, 0.0175, 0.705], ["Al", 0.3714, 0.0104, 0.2635], ["O", 0.6893, 0.5483, 0.2346], ["O", 0.5504, 0.0751, 0.034], ["Al", 0.5037, 0.3404, 0.0291], ["O", 0.629, 0.7386, 0.1818], ["O", 0.3494, 0.3777, 0.4222], ["Nb", 0.9471, 0.3449, 0.8463], ["O", 0.2514, 0.9139, 0.2796], ["O", 0.1637, 0.9044, 0.9773], ["Nb", 0.2601, 0.4858, 0.4958], ["O", 0.3889, 0.0439, 0.4121], ["O", 0.2518, 0.7118, 0.1303], ["O", 0.8618, 0.659, 0.0932], ["O", 0.9393, 0.4208, 0.691], ["O", 0.8411, 0.6571, 0.3403], ["Nb", 0.2047, 0.8598, 0.1398], ["O", 0.7527, 0.0474, 0.4613], ["O", 0.1958, 0.5671, 0.3588], ["Nb", 0.5004, 0.3103, 0.4498], ["O", 0.765, 0.093, 0.9073], ["O", 0.3676, 0.0148, 0.8793], ["O", 0.8042, 0.8527, 0.2268], ["O", 0.1147, 0.3338, 0.8178], ["O", 0.1388, 0.0654, 0.7794], ["O", 0.9434, 0.4756, 0.9333], ["O", 0.0871, 0.5525, 0.1305], ["O", 0.3269, 0.1607, 0.2415], ["Nb", 0.7981, 0.9315, 0.8692], ["Nb", 0.6628, 0.6671, 0.7482], ["Nb", 0.4194, 0.7311, 0.6406], ["O", 0.1966, 0.9626, 0.5448], ["O", 0.9982, 0.941, 0.3748], ["O", 0.1167, 0.4255, 0.5231], ["O", 0.603, 0.1726, 0.7963], ["Nb", 0.5302, 0.5834, 0.1645], ["O", 0.3594, 0.2393, 0.7936], ["Nb", 0.9349, 0.9432, 0.2307], ["O", 0.5186, 0.4264, 0.1468], ["O", 0.3281, 0.9821, 0.1001], ["O", 0.9773, 0.6103, 0.5424], ["O", 0.3301, 0.8235, 0.7144], ["O", 0.9771, 0.401, 0.3478], ["Nb", 0.8429, 0.6685, 0.5004], ["Al", 0.7682, 0.1645, 0.7696], ["O", 0.4176, 0.8242, 0.5051], ["O", 0.0872, 0.2416, 0.1961], ["Nb", 0.2237, 0.5626, 0.2058], ["Al", 0.074, 0.0127, 0.4824], ["O", 0.9703, 0.0116, 0.5938], ["O", 0.4871, 0.6149, 0.0164], ["Nb", 0.72, 0.1344, 0.3333], ["Nb", 0.2676, 0.3677, 0.7932], ["O", 0.738, 0.6169, 0.6213], ["Al", 0.6353, 0.1526, 0.9472], ["O", 0.4268, 0.0532, 0.6513], ["O", 0.6437, 0.2923, 0.9987], ["Nb", 0.3539, 0.9676, 0.5412], ["Nb", 0.953, 0.425, 0.5366], ["O", 0.5893, 0.4252, 0.432], ["O", 0.5278, 0.8593, 0.0201], ["O", 0.7587, 0.2982, 0.3064], ["Nb", 0.2579, 0.2515, 0.1419], ["Al", 0.944, 0.5416, 0.0717], ["O", 0.5139, 0.4139, 0.8953], ["O", 0.7544, 0.9041, 0.0157], ["Al", 0.8229, 0.9697, 0.5705], ["O", 0.8972, 0.1284, 0.3004], ["O", 0.2916, 0.4148, 0.6485], ["Nb", 0.6249, 0.8994, 0.1387], ["Al", 0.7783, 0.6966, 0.2064], ["O", 0.7742, 0.3178, 0.8129], ["Al", 0.0248, 0.1732, 0.0755], ["Al", 0.6657, 0.3966, 0.8791], ["Al", 0.4434, 0.98, 0.0032], ["O", 0.5749, 0.7765, 0.6609], ["O", 0.9271, 0.2671, 0.5047], ["O", 0.1708, 0.1568, 0.0176], ["O", 0.7494, 0.7861, 0.8117], ["Al", 0.475, 0.1777, 0.7162], ["O", 0.2654, 0.4069, 0.1835], ["O", 0.3739, 0.2678, 0.0341], ["Nb", 0.8033, 0.4475, 0.2957], ["O", 0.1071, 0.1504, 0.4252], ["O", 0.9205, 0.1826, 0.7536], ["O", 0.8153, 0.4826, 0.4662], ["O", 0.6895, 0.5418, 0.8481], ["Al", 0.4471, 0.5483, 0.8884], ["O", 0.9495, 0.9495, 0.8401], ["O", 0.8291, 0.8231, 0.5371], ["O", 0.3995, 0.5992, 0.2445], ["O", 0.4898, 0.621, 0.7661], ["O", 0.3335, 0.6113, 0.5586], ["O", 0.7065, 0.0469, 0.2082], ["O", 0.5708, 0.1902, 0.3625], ["Nb", 0.9984, 0.2388, 0.3554], ["O", 0.8773, 0.4384, 0.1597], ["O", 0.5082, 0.2699, 0.6013], ["O", 0.969, 0.0423, 0.1099], ["O", 0.3068, 0.4952, 0.8805], ["O", 0.0489, 0.8423, 0.1755], ["O", 0.5075, 0.9469, 0.2336]]}, "structure_after_r2scan": {"lattice_angstrom": [[11.75, 0.073, 0.063], [0.073, 11.531, -0.212], [0.063, -0.212, 11.638]], "sites_fractional": [["O", 0.9535, 0.235, 0.976], ["Al", 0.0092, 0.0519, 0.7348], ["Nb", 0.2372, 0.9801, 0.887], ["O", 0.775, 0.0157, 0.7073], ["Al", 0.3652, 0.9919, 0.2192], ["O", 0.6717, 0.5637, 0.2338], ["O", 0.4964, 0.154, 0.016], ["Al", 0.4901, 0.3094, 0.0135], ["O", 0.6291, 0.7561, 0.1554], ["O", 0.3749, 0.3999, 0.4482], ["Nb", 0.9514, 0.3389, 0.8572], ["O", 0.2465, 0.9042, 0.2481], ["O", 0.148, 0.8668, 0.9616], ["Nb", 0.262, 0.4925, 0.5293], ["O", 0.421, 0.0011, 0.3621], ["O", 0.2464, 0.6794, 0.1186], ["O", 0.8599, 0.6577, 0.1065], ["O", 0.9562, 0.4218, 0.705], ["O", 0.823, 0.6411, 0.3501], ["Nb", 0.1939, 0.8286, 0.1142], ["O", 0.7538, 0.0472, 0.47], ["O", 0.2054, 0.5735, 0.383], ["Nb", 0.5245, 0.3354, 0.4604], ["O", 0.7751, 0.0977, 0.9129], ["O", 0.3877, 0.0166, 0.8661], ["O", 0.796, 0.8548, 0.2447], ["O", 0.1208, 0.3226, 0.837], ["O", 0.152, 0.0486, 0.7744], ["O", 0.9433, 0.4675, 0.9548], ["O", 0.0738, 0.5382, 0.1643], ["O", 0.3279, 0.1436, 0.2029], ["Nb", 0.8048, 0.9334, 0.8709], ["Nb", 0.6442, 0.6742, 0.7633], ["Nb", 0.3917, 0.7517, 0.6917], ["O", 0.2178, 0.0016, 0.5184], ["O", 0.0137, 0.9331, 0.3693], ["O", 0.12, 0.4235, 0.5226], ["O", 0.615, 0.1699, 0.7897], ["Nb", 0.5202, 0.5637, 0.1618], ["O", 0.3707, 0.2374, 0.7761], ["Nb", 0.9432, 0.9241, 0.2291], ["O", 0.5002, 0.4085, 0.1344], ["O", 0.319, 0.9496, 0.0536], ["O", 0.9702, 0.6136, 0.5593], ["O", 0.2904, 0.8312, 0.7822], ["O", 0.9653, 0.4109, 0.3539], ["Nb", 0.8343, 0.6645, 0.5147], ["Al", 0.7774, 0.1653, 0.7727], ["O", 0.4078, 0.8372, 0.5539], ["O", 0.0752, 0.2371, 0.1827], ["Nb", 0.217, 0.5495, 0.2274], ["Al", 0.0803, 0.0258, 0.4697], ["O", 0.9825, 0.0119, 0.5873], ["O", 0.4885, 0.6163, 0.016], ["Nb", 0.7251, 0.1322, 0.3438], ["Nb", 0.273, 0.3582, 0.8221], ["O", 0.7032, 0.64, 0.6193], ["Al", 0.6322, 0.1426, 0.9447], ["O", 0.4523, 0.0944, 0.5978], ["O", 0.6485, 0.2933, 0.9928], ["Nb", 0.3735, 0.9875, 0.5091], ["Nb", 0.9589, 0.4214, 0.5494], ["O", 0.6199, 0.4367, 0.3985], ["O", 0.607, 0.9695, 0.966], ["O", 0.783, 0.2876, 0.334], ["Nb", 0.2423, 0.243, 0.124], ["Al", 0.9374, 0.5325, 0.0958], ["O", 0.5068, 0.4016, 0.887], ["O", 0.7979, 0.8985, 0.0283], ["Al", 0.8339, 0.9723, 0.5728], ["O", 0.8911, 0.1075, 0.2937], ["O", 0.2817, 0.4179, 0.6706], ["Nb", 0.6584, 0.9091, 0.1214], ["Al", 0.7643, 0.6956, 0.2119], ["O", 0.7817, 0.3224, 0.8113], ["Al", 0.0306, 0.1475, 0.0615], ["Al", 0.6631, 0.3927, 0.88], ["Al", 0.4568, 0.005, 0.0019], ["O", 0.5403, 0.8049, 0.7311], ["O", 0.931, 0.2656, 0.5074], ["O", 0.173, 0.1269, 0.0086], ["O", 0.748, 0.7847, 0.8207], ["Al", 0.4964, 0.1973, 0.7036], ["O", 0.2535, 0.3902, 0.2082], ["O", 0.3277, 0.3034, 0.0015], ["Nb", 0.7835, 0.4583, 0.3203], ["O", 0.0936, 0.1606, 0.4025], ["O", 0.9303, 0.1796, 0.7531], ["O", 0.811, 0.4799, 0.4938], ["O", 0.6772, 0.5431, 0.8498], ["Al", 0.4421, 0.5409, 0.8928], ["O", 0.9524, 0.9426, 0.8267], ["O", 0.8314, 0.8239, 0.5378], ["O", 0.3954, 0.5911, 0.2504], ["O", 0.4749, 0.6155, 0.7684], ["O", 0.3102, 0.633, 0.5996], ["O", 0.6868, 0.0529, 0.2094], ["O", 0.5753, 0.1998, 0.3811], ["Nb", 0.9782, 0.2457, 0.3397], ["O", 0.8492, 0.4381, 0.1782], ["O", 0.5477, 0.3117, 0.6132], ["O", 0.9827, 0.0179, 0.1092], ["O", 0.2989, 0.5048, 0.8903], ["O", 0.0442, 0.807, 0.1737], ["O", 0.4984, 0.9546, 0.1472]]}, "run_times": ["r²SCAN and HSE06 on the channel's crystal in our DFT code (4 atoms): 11 s on 16 vCPUs (Intel Xeon).", "melt and quench of the insulator on the channel with PET-MAD, 10 runs (289 atoms): 670 to 1,972 s each on 16 vCPUs (AMD EPYC, Intel Xeon).", "r²SCAN relaxation of the stack in our DFT code, 10 runs (379 atoms): 391 to 1,226 s each on 16 vCPUs (AMD EPYC, Intel Xeon).", "melt, quench and vibrations of the glass with PET-MAD, on its energy's gradient, 6 runs (105 atoms): 3,026 to 4,786 s each on 4 vCPUs (AMD EPYC).", "r²SCAN relaxation of the glass in our DFT code, 6 runs (105 atoms): 256 to 682 s each on 16 vCPUs (AMD EPYC, Intel Xeon).", "levels of the glass in our DFT code, once with HSE06 and twice with dielectric-dependent PBE0, 6 runs (105 atoms): 210 to 776 s each on 16 vCPUs (AMD EPYC, Intel Xeon)."]}